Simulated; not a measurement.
{"formula": "SrCa3Mn3TiO12", "space_group": "Amm2", "property": "electric field gradients and quadrupole couplings", "method": {"name": "r²SCAN+U (U = 1.7 eV on Mn and 1.4 eV on Ti)", "program": "dft", "known_error": "In our tests on 74 crystals, none a known magnet or with a U, 83 quadrupole couplings lay typically 10% from the measured ones, but small ones can be far off, and in four salts with nearly degenerate d orbitals Fe's Mössbauer splittings were mostly 1.6 to 3 times too large."}, "notes": ["The gradients are for atoms at rest. Vzz is the tensor's principal value of largest size. A coupling is the size of eQVzz/h, for the isotope's tabulated quadrupole moment Q (Stone, IAEA, INDC(NDS)-0833, 2021). A site's number counts its element's sites in the structure's order.", "The gradients are those of the magnetic state, whose order, uneven filling of the orbitals or slight distortion can give a site a gradient or an asymmetry that the structure's symmetry forbids. Where it makes a site's atoms differ, the largest is given. An NQR line leaves out the hyperfine field of that order, which would split it.", "The remaining notes are on the crystal's structure and ground state.", "In our tests on oxides, the gap in r²SCAN with a U missed measured ones by 0.5 eV on average, and was about as often too wide as too narrow.", "r²SCAN+U can choose the wrong magnetic order, or give one to a crystal that really has none."], "caution": "Some of these results are doubtful; see the notes after them.", "values": {"sites": {"Sr": {"Vzz_1e21_V_per_m2": 0.41, "asymmetry": 0.94, "isotope": "87Sr", "quadrupole_coupling_size_MHz": 3.05, "highest_NQR_line_MHz": 0.47}, "Ca1": {"Vzz_1e21_V_per_m2": -0.33, "asymmetry": 0.5, "isotope": "43Ca", "quadrupole_coupling_size_MHz": 0.323, "highest_NQR_line_MHz": 0.067}, "Ca2": {"Vzz_1e21_V_per_m2": 0.3, "asymmetry": 0.35, "isotope": "43Ca", "quadrupole_coupling_size_MHz": 0.291, "highest_NQR_line_MHz": 0.062}, "Mn1": {"Vzz_1e21_V_per_m2": 0.9, "asymmetry": 0.15, "Vzz_axis": "along a (towards a neighbouring O)", "isotope": "55Mn", "quadrupole_coupling_size_MHz": 7.16, "highest_NQR_line_MHz": 2.14}, "Mn2": {"Vzz_1e21_V_per_m2": -4.78, "asymmetry": 0.19, "Vzz_axis": "towards a neighbouring O", "isotope": "55Mn", "quadrupole_coupling_size_MHz": 38.1, "highest_NQR_line_MHz": 11.4}, "Ti": {"Vzz_1e21_V_per_m2": -3.82, "asymmetry": 0.06, "isotope": "49Ti", "quadrupole_coupling_size_MHz": 22.8, "highest_NQR_line_MHz": 4.89}, "O1": {"Vzz_1e21_V_per_m2": 11.9, "asymmetry": 0.04, "isotope": "17O", "quadrupole_coupling_size_MHz": 7.38, "highest_NQR_line_MHz": 2.21}, "O2": {"Vzz_1e21_V_per_m2": 0.5, "asymmetry": 0.78, "isotope": "17O", "quadrupole_coupling_size_MHz": 0.311, "highest_NQR_line_MHz": 0.085}, "O3": {"Vzz_1e21_V_per_m2": 11.8, "asymmetry": 0.08, "isotope": "17O", "quadrupole_coupling_size_MHz": 7.3, "highest_NQR_line_MHz": 2.19}, "O4": {"Vzz_1e21_V_per_m2": 11.9, "asymmetry": 0.04, "isotope": "17O", "quadrupole_coupling_size_MHz": 7.36, "highest_NQR_line_MHz": 2.21}, "O5": {"Vzz_1e21_V_per_m2": 6.39, "asymmetry": 0.05, "isotope": "17O", "quadrupole_coupling_size_MHz": 3.96, "highest_NQR_line_MHz": 1.19}, "O6": {"Vzz_1e21_V_per_m2": 11.7, "asymmetry": 0.04, "isotope": "17O", "quadrupole_coupling_size_MHz": 7.25, "highest_NQR_line_MHz": 2.18}, "O7": {"Vzz_1e21_V_per_m2": 6.69, "asymmetry": 0.07, "isotope": "17O", "quadrupole_coupling_size_MHz": 4.14, "highest_NQR_line_MHz": 1.24}}}, "structure": {"cell": {"a": 3.781, "b": 10.675, "c": 10.683}, "sites": [["Sr", "2a", 0, 0, 0.0005], ["Ca", "2a", 0, 0, 0.4938], ["Ca", "4d", 0, 0.2461, 0.2489], ["Mn", "2b", 0.5, 0, 0.2501], ["Mn", "4e", 0.5, 0.2485, 0.4983], ["Ti", "2b", 0.5, 0, 0.7458], ["O", "2a", 0, 0, 0.2528], ["O", "2a", 0, 0, 0.7471], ["O", "4d", 0, 0.2462, 0.4987], ["O", "4e", 0.5, 0.1236, 0.3744], ["O", "4e", 0.5, 0.1265, 0.6204], ["O", "4e", 0.5, 0.1278, 0.1275], ["O", "4e", 0.5, 0.1298, 0.8741]], "relaxed_in": "r²SCAN+U (U = 1.7 eV on Mn and 1.4 eV on Ti)", "starting_structure": "a calculated one from the Materials Project"}, "ground_state": {"method": "r²SCAN+U", "program": "dft", "energy_above_hull_meV_per_atom": 55, "magnetic_order": "antiferromagnetic"}, "notes_on_the_results": {"notes": ["By Löwdin's projections, Mn1's d orbitals hold 4.98 electrons, and dxy + dx²−y² − (dxz + dyz)/2 − dz² is +0.01, with z along the axis of Vzz; Mn2's d orbitals hold 4.98 electrons, and dxy + dx²−y² − (dxz + dyz)/2 − dz² is −0.05, with z along the axis of Vzz. These counts move charge from anions to cations, so they compare only between sites with like neighbours, and to about 0.03 electron. A positive imbalance makes Vzz more positive, but uneven p orbitals, which aren't counted, often outweigh it.", "Where the asymmetry is near 1, Vzz's sign and axis say little."]}, "run_times": {"this_property": ["r²SCAN+U single point with electric field gradients (40 atoms, 96 k-points, spin-polarised): 80 s on 16 vCPUs (AMD EPYC).", "r²SCAN+U single point (40 atoms, 96 k-points, spin-polarised): 65 s on 16 vCPUs (AMD EPYC).", "Together these used 39 vCPU-minutes."]}}